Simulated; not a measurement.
{"formula": "NdPdTl", "space_group": "P-62m", "property": "Bader charges", "method": {"name": "r²SCAN, with Bader's analysis of the density", "program": "our DFT code", "known_error": "In our tests on ten compounds of lanthanides with 4f in the core, our DFT code's charge on the lanthanide was 0.03 to 0.08 e higher than VASP's, and no other element's differed by more."}, "notes": ["Sites are numbered by element in the order of the structure's list, and are given only where an element's atoms differ by 0.05 e or more.", "A Bader charge is not an oxidation state: in a salt it's usually smaller, and in an alloy it also counts how the atoms share the space.", "Our own script averages the atoms' charges, and gives any maximum of the density on a bond between two like atoms of a non-metal or metalloid to those atoms.", "Electrons between the atoms, as in an electride, count as an atom's unless the density has a maximum there.", "The values leave out spin–orbit coupling.", "The remaining notes are on the crystal's structure and ground state.", "Nd is calculated as trivalent, with its 4f electrons held in the core, so their moment and levels are left out. Its PAW file is pslibrary's, regenerated with an added f projector that was set by agreement with VASP.", "The ground state's values with spin–orbit coupling are our DFT code's without it, plus the changes that VASP finds in r²SCAN, since our DFT code can't add it with our PAW files that hold 4f electrons in the core."], "caution": "The crystal's structure or ground state is in some doubt; see the notes after the results.", "structure": {"cell": {"a": 7.91, "c": 3.911}, "sites": [["Nd", "3f", 0.4051, 0, 0], ["Pd", "1a", 0, 0, 0], ["Pd", "2d", "1/3", "2/3", 0.5], ["Tl", "3g", 0.7373, 0, 0.5]], "relaxed_in": "r²SCAN", "starting_structure": "a measured one from the Crystallography Open Database"}, "values": {"mean_charges_e": {"Nd": 1.5, "Pd": -1.04, "Tl": -0.47}, "charges_of_unlike_sites_e": {"Pd1": -0.72, "Pd2": -1.2}, "mean_basin_volumes_Å3": {"Nd": 20.6, "Pd": 23.7, "Tl": 26.4}}, "ground_state": {"method": "r²SCAN", "program": "our DFT code", "energy_above_hull_meV_per_atom": 0, "magnetic_order_without_4f_moments": "none"}, "notes_on_the_results": {"notes": ["The remaining notes are on the crystal's structure and ground state.", "Learned potentials relaxed some other structures of this formula and put them higher, and DFT didn't calculate them, so one may still be lower."]}, "run_times": {"this_property": ["Our DFT code, r²SCAN single point with Bader charges (9 atoms, 637 k-points): 40 s on 4 vCPUs (AMD EPYC)."]}}